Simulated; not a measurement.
{"capacitor": "A film of tetragonal (P4mm) PbZr₀.₅Ti₀.₅O₃ (001), 11 cation planes thick, ending in (Zr,Ti)O₂, at the polar bulk's lattice, between Ru(0001) electrodes", "model": "It's a periodic stack at 0 K, which starts as one domain with abrupt, coherent interfaces, though the search may move their outermost anions. One slab of the electrode joins the film's top to the next image's bottom, which shorts the capacitor. The cell's area is 95.4 Å², each plane has 6 of the film's cations, and the electrodes are strained onto it. The alloy is one ordered arrangement, with the same composition in every layer, so its gap can differ from a random alloy's. All but three planes at each face of the film move sideways as one, so in its middle the octahedra can't tilt, nor the film polarise in its plane.", "method": "Plane-wave PAW DFT in VASP 6.6.1 at 520 eV, with 3 irreducible k-points, Gaussian smearing of 0.15 eV and no spin. For each face the learned potential PET-MAD proposed structures, from a basin-hopping search of the registry and the outermost atoms' places, at one orientation of the electrode. Where it found several low ones, they were ranked by three DFT steps each, in a film of 9 cation planes whose middle was held as in the bulk. The whole stack's atoms and its third cell vector were then relaxed in r²SCAN+rVV10, with PET-MAD proposing the steps. Every other method is a single point on that structure. A barrier is the distance from the Fermi level to the film's band edge, extrapolated to its outermost cations along the straight line of the electrostatic potential at its middle's atoms, whose slope is the field. In a polar (001) fluorite that line is fitted with a tail from each face, which falls to 31% a plane, so its field is the one that the middle would have without the faces' distortions. r²SCAN+rVV10's edges are those of a crystal that repeats the film's middle, on a Γ-centred mesh and without spin–orbit coupling. Each other method's edges are those, moved by its difference from r²SCAN+rVV10 in the bulk. r²SCAN+rVV10, PBEsol, LDA and RPBE, whose gaps are too small, are each self-consistent in the whole stack, as is TASK, whose gap is wider. The values with HSE06's edges keep r²SCAN+rVV10's potential and Fermi level in the stack. HSE06's shift of the bulk's edges is calculated with the PAW file Pb_d, and everything else with Pb_d_GW. The polarisation is the Berry phase of the crystal that repeats the middle, and the displacement field adds the electrons' response to the film's field, by PBEsol's optical permittivity. A layer's offset is null where it lacks a fifth or more of the bulk's anions. A contact is a pair within 1.2 times the sum of its covalent radii, and isn't a bond where anions lie between two metals.", "known_errors": "These ideal interfaces miss our marks against measured ones, which are rough, oxidised and full of defects. Our 52 barriers with HSE06's edges are a mean of 0.6 eV (28%) off, counting three that we couldn't calculate as wholly wrong, and their changes between electrodes 0.47 eV (94%), with 71% of signs right. In GaN the Fermi level always came out too near the valence band, by up to 1.2 eV. In our own tests, HSE06 in the whole stack differed from its edges alone by a mean of 0.15 eV, and by up to 0.7 (25%). An electrode twice as thick moved two stacks' barriers by up to 0.07 eV (3%), and Quantum ESPRESSO matched VASP's PBEsol barriers to a mean of 0.01 eV (under 1%). The barriers' changes on switching also miss our mark. Eight are a mean of 0.7 eV (130%) from measured ones, which is worse than guessing no change. SrRuO₃'s screening length on BaTiO₃ is 2.1 and 3.4 times two measured ones. An electrode twice as thick moved two stacks' changes by 0.05 eV (14 and 10%). Faces of nearly the same energy can have very different barriers, and the search can miss a lower one. Between HfO₂, Hf₀.₅Zr₀.₅O₂ and ZrO₂ on one electrode, beyond the usual shift between those films, 30% of the barriers differed by over 0.25 eV (14% of their mean), and the worst by 2.5 eV, which can reverse the change on switching. So such a difference may come from the face that was found, and not from the film or electrode.", "numerical_checks": "The relaxation took 9 DFT points, and left a largest force of 0.016 eV/Å. A single point with spin ended with no moment over 0.05 µB. A finer k-mesh moves PBEsol's barriers by up to 0.015 eV (0.6% of its gap), and the voltage across the film from -0.244 to -0.250 V (by 2%).", "the_film's_bulk": {"lattice": "stress-free", "atoms_in_its_cell": 10, "that_cell's_r²SCAN+rVV10_edges_A": [5.64, 5.64, 4.257], "angles_deg": [90.0, 90.0, 90.0], "gaps_eV": {"r²SCAN+rVV10": 2.8, "PBEsol": 2.39, "LDA": 2.34, "RPBE": 2.49, "TASK": 3.41, "HSE06": 3.51}, "the_polar_phase's_r²SCAN+rVV10_polarisation_across_the_film_uC_per_cm2": 84.5, "its_PBEsol_optical_permittivity": 6.25}, "the_electrodes": {"crystal": "hcp Ru", "face": "Ru(0001)", "r²SCAN+rVV10_bulk_a_b_c_A": [2.699, 2.699, 4.255], "principal_strains_to_fit_the_film_percent": [2.4, -1.5], "atomic_planes": 6, "atoms_in_its_first_plane": {"Ru": 15}}, "on_switching": {"about": "The downward state is the upward one inverted. Each polarity has its own lowest interfaces, so these include any change in their bonding or registry, which a real electrode may not follow. The effective screening length is ε₀ times the barrier's change over the displacement field's, and is negative where that bonding outweighs the imperfect screening.", "either_electrode": {"electron_barrier_with_the_polarisation_pointing_away_less_towards_it_eV": {"r²SCAN+rVV10": 0.29, "PBEsol": 0.24, "LDA": 0.26, "RPBE": 0.27, "TASK": 0.35, "the_methods_agree_in_sign": "yes", "PBEsol_on_a_finer_k-mesh": 0.25}, "r²SCAN+rVV10_effective_screening_length_A": 0.016}}, "polarised_upwards": {"outcome": "It stays polar, with 97% of the bulk's polarisation across its middle.", "between_the_outermost_cation_planes_A": 21.24, "barriers_at_the_bottom_and_top_eV": {"HSE06's edges on r²SCAN+rVV10's line-up": {"for_electrons": [1.25, 0.96], "for_holes": [2.28, 2.57]}, "r²SCAN+rVV10": {"for_electrons": [0.95, 0.66], "for_holes": [1.87, 2.16]}, "PBEsol": {"for_electrons": [0.72, 0.48], "for_holes": [1.69, 1.93]}, "LDA": {"for_electrons": [0.68, 0.42], "for_holes": [1.67, 1.93]}, "RPBE": {"for_electrons": [0.78, 0.51], "for_holes": [1.72, 1.99]}, "TASK": {"for_electrons": [1.13, 0.79], "for_holes": [2.29, 2.63]}, "PBEsol_on_a_finer_k-mesh": {"for_electrons": [0.73, 0.48], "for_holes": [1.67, 1.92]}}, "upward_field_in_the_film_MV_per_cm": {"r²SCAN+rVV10": -1.4, "PBEsol": -1.1, "LDA": -1.2, "RPBE": -1.3, "TASK": -1.6}, "r²SCAN+rVV10_in_the_middle": {"upward_polarisation_of_its_structure_at_no_field_uC_per_cm2": 81.8, "upward_displacement_field_uC_per_cm2": 81.0, "strain_across_the_film_percent": -0.2}, "r²SCAN+rVV10_cation_planes_from_the_bottom": {"height_A": [0.0, 2.31, 4.24, 6.58, 8.49, 10.83, 12.74, 15.07, 16.98, 19.29, 21.24], "cations'_offset_above_their_layer's_anions_A": [0.4, 0.44, 0.35, 0.46, 0.35, 0.46, 0.35, 0.46, 0.35, 0.44, 0.33], "that_offset_in_the_bulk_A": [0.36, 0.48, 0.36, 0.48, 0.36, 0.48, 0.36, 0.48, 0.36, 0.48, 0.36], "states_at_the_Fermi_level_per_eV_and_cation": [0.069, 0.0045, 0.0024, 0.00015, 0.00011, 2.5e-05, 0.00021, 0.00032, 0.0058, 0.014, 0.21], "cations'_mean_Bader_charge_e": [2.34, 1.4, 2.46, 1.4, 2.46, 1.4, 2.46, 1.4, 2.45, 1.38, 2.2]}, "r²SCAN+rVV10_interfaces": {"bottom": {"outermost_cations_to_the_electrode's_first_plane_A": 2.48, "that_plane's_buckling_A": 0.24, "outermost_non-metals'_heights_beyond_those_cations_A": {"O": [0.27, 0.29, 0.32, 0.35, 0.36, 0.36, 0.37, 0.37, 0.39, 0.41, 0.68, 0.68]}, "contacts_from_the_film_to_the_electrode": [{"pair": "O–Ru", "per_nm2": 14.7, "shortest_and_mean_A": [2.12, 2.19]}, {"pair": "Zr–Ru", "per_nm2": 14.7, "shortest_and_mean_A": [2.7, 3.24]}, {"pair": "Ti–Ru", "per_nm2": 12.6, "shortest_and_mean_A": [2.71, 3.15]}], "Bader_charge_of_the_electrode's_nearer_half_e_per_nm2": 2.59, "outermost_non-metals'_mean_Bader_charges_e": {"O": -1.2}, "search": "PET-MAD relaxed 192 structures, and DFT tried 4. In J/m² over the chosen one they had 0.00, 0.06, 0.08, 0.06 in r²SCAN+rVV10, roughly, and 0.00, 0.03, 0.06, 0.08 on PET-MAD."}, "top": {"outermost_cations_to_the_electrode's_first_plane_A": 2.36, "that_plane's_buckling_A": 0.29, "outermost_non-metals'_heights_beyond_those_cations_A": {"O": [-0.74, -0.73, -0.64, -0.63, -0.57, -0.44, -0.36, -0.04, 0.0, 0.04, 0.05, 0.07]}, "contacts_from_the_film_to_the_electrode": [{"pair": "O–Ru", "per_nm2": 5.2, "shortest_and_mean_A": [2.21, 2.26]}, {"pair": "Ti–Ru", "per_nm2": 12.6, "shortest_and_mean_A": [2.43, 3.04]}, {"pair": "Zr–Ru", "per_nm2": 12.6, "shortest_and_mean_A": [2.62, 3.1]}], "Bader_charge_of_the_electrode's_nearer_half_e_per_nm2": -1.15, "outermost_non-metals'_mean_Bader_charges_e": {"O": -1.26}, "search": "PET-MAD relaxed 192 structures, and DFT tried 4. In J/m² over the chosen one they had 0.00, 0.01, 0.01, 0.00 in r²SCAN+rVV10, roughly, and 0.00, 0.00, 0.01, 0.01 on PET-MAD."}}, "r²SCAN+rVV10_structure": {"formula": "O102Zr18Ti18Pb30Ru90", "cell_A": [[5.64, 5.64, 0.0], [-5.64, 11.28, 0.0], [3.46, -5.226, 36.578]], "only_these_atoms_are_printed": "those from 0.7 Å inside the outermost cations' planes to 3.7 Å outside", "atoms_x_y_z_A": "Ru -2.59 6.43 -2.61; Ru 2.56 4.79 -2.59; Ru -0.81 8.19 -2.58; Ru -0.02 5.62 -2.58; Ru 0.81 3.05 -2.58; Ru 4.47 6.80 -2.47; Ru -1.83 3.79 -2.46; Ru 1.81 7.45 -2.45; Ru -4.25 11.77 -2.44; Ru 1.18 10.06 -2.44; Ru -1.38 10.77 -2.44; Ru -0.50 15.48 -2.41; Ru 0.47 12.66 -2.41; Ru -2.16 13.43 -2.41; Ru -3.48 9.10 -2.37; O -1.44 7.21 -0.68; O 1.51 4.02 -0.68; O -4.46 12.44 -0.41; O -1.18 10.10 -0.39; O -1.38 4.14 -0.37; O 1.41 7.12 -0.37; O -1.00 15.67 -0.36; O 1.02 12.51 -0.36; O 4.27 7.08 -0.35; O 1.40 9.81 -0.32; O -1.72 13.09 -0.29; O -3.91 9.45 -0.27; Zr 2.78 11.26 -0.04; Zr 2.88 5.64 -0.04; Ti -0.02 2.74 -0.01; Ti 0.02 8.53 -0.01; Zr -2.81 11.28 0.02; Ti 0.01 14.10 0.08; O -4.23 9.75 20.60; O 1.37 4.16 20.62; O -1.44 7.23 20.68; O 4.36 7.01 20.80; O 1.37 7.06 20.88; Zr 2.88 5.57 21.18; Ti 0.13 2.77 21.20; O -1.36 4.06 21.21; Zr -2.92 11.31 21.21; Zr -2.78 5.68 21.23; O -1.60 12.97 21.25; Ti -0.04 14.22 21.28; O -1.23 10.04 21.29; O 1.15 12.63 21.29; O 1.44 9.75 21.31; Ti -0.03 8.41 21.35; Ru -1.87 13.21 23.46; Ru 0.87 12.47 23.49; Ru -1.46 3.47 23.50; Ru -1.10 10.48 23.51; Ru 1.54 9.80 23.52; Ru 4.90 6.45 23.60; Ru 1.14 2.67 23.61; Ru 2.28 7.19 23.62; Ru 0.03 15.13 23.63; Ru 0.42 5.33 23.66; Ru 3.05 4.56 23.67; Ru -2.99 8.71 23.67; Ru -3.80 11.34 23.69; Ru -0.34 7.89 23.71; Ru -2.17 6.09 23.75"}}, "run_times": ["r²SCAN+rVV10 relaxation of the film's bulk crystal in VASP (10 atoms): 1,257 s on 32 vCPUs (AMD EPYC).", "r²SCAN+rVV10, PBEsol, LDA, RPBE, TASK band edges of the film's bulk crystal in VASP (10 atoms): 85 s on 32 vCPUs (Intel Xeon).", "r²SCAN+rVV10, HSE06 band edges of the film's bulk crystal in VASP (10 atoms): 693 s on 32 vCPUs (Intel Xeon).", "r²SCAN+rVV10 Berry phases and PBEsol optical permittivity of the film's bulk crystal in VASP (10 atoms): 936 s on 32 vCPUs (AMD EPYC).", "r²SCAN+rVV10 relaxation of an electrode's bulk crystal in VASP (2 atoms): 217 s on 16 vCPUs (AMD EPYC).", "search for an interface's structure with the learned potential PET-MAD, 2 runs (198 atoms): 1,192 to 1,747 s each on 32 vCPUs (AMD EPYC).", "first relaxation of a capacitor with the learned potential PET-MAD, 8 runs (228 to 258 atoms): 16 to 51 s each on 8 vCPUs (AMD EPYC, Intel Xeon).", "r²SCAN+rVV10 relaxation of a capacitor in VASP, with steps from PET-MAD, 9 runs (228 to 258 atoms): 8,640 to 29,563 s each on 32 vCPUs (AMD EPYC, Intel Xeon).", "r²SCAN+rVV10 single point of a capacitor in VASP, with Bader charges by critic2 (258 atoms): 4,993 s on 32 vCPUs (AMD EPYC).", "PBEsol, LDA, RPBE single points of a capacitor in VASP (258 atoms): 8,118 s on 32 vCPUs (AMD EPYC).", "PBEsol single point of a capacitor in VASP (258 atoms): 3,812 s on 32 vCPUs (Intel Xeon).", "r²SCAN+rVV10 single point of a capacitor with spin in VASP, with no result as it stopped with an error, 2 runs: 1,701 to 2,596 s each on 32 vCPUs (AMD EPYC, Intel Xeon).", "r²SCAN+rVV10 single point of a capacitor with spin in VASP (258 atoms): 13,367 s on 60 vCPUs (AMD EPYC).", "TASK single point of a capacitor in VASP (258 atoms): 6,530 s on 32 vCPUs (AMD EPYC).", "r²SCAN+rVV10 band edges and Berry phase of a crystal that repeats the film's middle in VASP (10 atoms): 92 s on 32 vCPUs (AMD EPYC)."]}